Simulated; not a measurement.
{"formula": "Y3Rh2Ge4", "space_group": "C2/m", "property": "optical response and colour of a metal", "method": {"name": "r²SCAN", "program": "dft", "known_error": "In our tests on 21 metals, its reflectance near 633 nm missed the measured one by 4 percentage points in the median, but by 19 to 28 in copper, TiN and AuAl₂, and in an earlier test by 38 in VN."}, "notes": ["The spectrum is that of independent particles, without local fields or spin–orbit coupling. The free electrons' damping isn't calculated, but taken as 0.1 eV. The transitions between bands are smeared by 0.1 eV, and their lifetimes, which would smooth peaks and dips, are left out.", "A reflectance is a flat surface's at normal incidence, and the colour is that of its mirror reflection in daylight. They and ε are means over polarisations. The film is free-standing and has that mean ε, and the sunlight is AM1.5G. The sphere is far smaller than the wavelength, and a value for a range is a mean over photon energy.", "The lowest plasmon is taken as the first energy at which ε₁ rises through zero with an ε₂ under 2, or under 5 if that zero is sharp. The strongest peak of energy loss can lie far higher. Over 8 eV ε₁ often grazes zero, so the plasmon can be many eV wide, and another zero could have counted. Its energy hasn't been tested against measurement."], "structure": {"cell": {"a": 10.812, "b": 4.249, "c": 8.181, "beta": 109.02}, "sites": [["Y", "2a", 0, 0, 0], ["Y", "4i", 0.3752, 0, 0.3046], ["Rh", "4i", 0.3113, 0, 0.6329], ["Ge", "4i", 0.0895, 0, 0.3991], ["Ge", "4i", 0.29, 0, 0.926]], "relaxed_in": "r²SCAN", "starting_structure": "a calculated one from the Alexandria database"}, "values": {"unscreened_plasma_energy_of_free_electrons_eV": 2.85, "least_unscreened_plasma_energy_over_polarisations_eV": 2.07, "polarisation_of_plasmon_and_onset": "in the direction in which the crystal conducts best", "lowest_plasmon_eV": 16.07, "interband_onset_eV": null, "reflectance_percent": {"450 nm": 46, "550 nm": 48, "633 nm": 48, "650 nm": 47}, "permittivity_at_633_nm": {"ε1": 4.5, "ε2": 18}, "interband_ε2": {"0.5 eV": 53, "0.75 eV": 38, "1 eV": 29, "1.25 eV": 23, "1.5 eV": 21, "2 eV": 18, "3 eV": 13, "5 eV": 8.9}, "colour_CIELAB": {"L*": 75, "a*": 1, "b*": 2, "C*": 2}, "sunlight_absorbed_by_an_opaque_piece_percent": 48, "daylight_through_a_10_nm_film_percent": 27, "width_of_hyperbolic_range_eV": 0.0, "absorption_of_a_small_sphere_in_water_um2_per_um3": {"400 to 700 nm": 15, "700 to 1350 nm": 6.2}, "mean_interband_ε2_from_800_to_2500_nm": 31}, "ground_state": {"method": "r²SCAN", "program": "dft", "energy_above_hull_meV_per_atom": 11, "magnetic_order": "none"}, "notes_on_the_results": {"notes": ["The free electrons' plasma energy is 2.85 eV (3.3 along b, 3.0 at 23° from a and 2.1 at 42° from c). The plasmon is given for light polarised in the direction in which the crystal conducts best. That polarisation's ε₁ first rises through zero at 1.03 eV, but with an ε₂ of 27 that is too damped to count as a plasmon. The lowest zero that is sharp, or has little loss, is the plasmon at 16.07 eV.", "For light polarised in the direction in which the crystal conducts best, the ε₂ of the transitions between bands is already over 1 at 0.3 eV, the lowest energy that is looked at, so no onset is given. A clear window, in which it stays under 1 just above the plasmon, is looked for only where the plasmon lies under 5 eV.", "At 633 nm, depending on the polarisation, the reflectance runs from 44 to 52%, a contrast of 9 points by the unrounded values.", "The absorption of a small sphere of it in water has no strong, clear peak between 0.5 and 5 eV, but rises to 49 μm² per μm³ by 5 eV. The sphere's plasmon needs ε₁ near −3.5 and a small ε₂.", "From 0.3 eV, the lowest energy that is looked at, to 1.74 eV, ε₁ is negative for one polarisation and positive for another, and that is the widest of several such stretches. But to count as hyperbolic it has to be larger in size than ε₂ in both, and no such range is 0.05 eV wide. Within that stretch it comes nearest at 0.76 eV, where ε is −13 + 45i at 34° from a and 10 + 33i at 53° from c."]}, "run_times": {"this_property": ["r²SCAN single point with independent-particle optics (9 atoms, 400 k-points, 200-point k-mesh for the optics, 140 bands, k·p interpolation between the k-points): 59 s on 16 vCPUs (AMD EPYC)."]}}